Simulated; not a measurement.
{"material": "amorphous SiO₂/largely crystalline HfO₂ with an oxide layer of 75% Ta and 25% V", "family": "dipole layers between amorphous silica and largely crystalline hafnia", "design": {"dopant": "Ta", "codopant": "V", "share": 25}, "added_cations_1e14_per_cm2": {"Ta": 5.44, "V": 1.81}, "method": "Learned potentials made this structure. NEP89 quenched the two films, and PET-MAD relaxed them, and then, with every mass set to 25 u, melted the middle of the stack at 5000 K, held it at 3200 K for 4.5 ps, cooled it to 1400 K in 9 ps and then to 100 K, and relaxed it. r²SCAN at 500 eV (PAW, Γ point, dipole correction) then relaxed it for up to 12 steps, towards 0.12 eV/Å. Atoms tagged 0 stayed where the potentials put them, and those tagged 2 moved as one body. The undoped stacks' and crystalline oxides' values were calculated beforehand in the DFT code, with the same PAW files. A threshold shift is the vacuum step of a blank, which is the same stack with a layer of HfO₂, less this stack's.", "check_against_measurements": "This method missed its check: for six elements, differences between mean shifts were 0.32 V off, where 0.25 was allowed and predicting no change gives 0.44. That supports a large change's direction, and not its size. The other quantities are unchecked. No measured shift was compared for V.", "limits": "There is no silicon channel, gate metal or fixed charge, and the layer was put at the interface by hand. The potentials have no explicit long-range electrostatics. PET-MAD's energies favour large dipoles more than r²SCAN's do, so it probably exaggerates differences between layers. The slab's free faces can set its gap. The melt's height is fixed by an assumed volume for each oxide, which the added thickness mostly repeats.", "note": "This is one small glass. Its step scatters from glass to glass by 0.6 to 1.2 V, depending on the layer, so only the mean of many is a prediction. A state's shares are as the DFT code divides it among the atoms, and another division would give other shares.", "zero_of_the_shifts": "The blank only adds HfO₂ to HfO₂, which should shift nothing, yet its vacuum step lies 0.26 ± 0.05 V from that of the stack with no layer, for an unknown cause. So the zero of these shifts is unsure by about that much, and those from the blank were mostly more negative than the measured ones. This layer's mean shift is negative from the blank and positive from the stack with no layer, so the calculation doesn't show which way it moves a threshold.", "threshold_shift_of_all_cells_V": {"mean": -0.199, "standard_error": 0.051, "cells": 126, "mean_from_the_stack_with_no_layer": 0.058}, "r2SCAN": {"vacuum_step_hafnia_less_silica_eV": -1.004, "slab_gap_eV": 2.546, "highest_filled_state_shares": {"O": 0.95, "Si": 0.0, "Hf": 0.05, "Ta": 0.0, "V": 0.0}, "lowest_empty_state_shares": {"O": 0.29, "Si": 0.01, "Hf": 0.0, "Ta": 0.07, "V": 0.62}, "threshold_shift_V": -0.002, "largest_force_left_eV_per_angstrom": 0.116, "dopants": {"Ta": {"effective_coordination_number": 5.34, "oxygen_bond_angstrom": 1.963, "share_of_its_oxygens_on_Si": 0.19, "share_of_its_oxygens_on_Hf": 0.42}, "V": {"effective_coordination_number": 3.84, "oxygen_bond_angstrom": 1.707, "share_of_its_oxygens_on_Si": 0.38, "share_of_its_oxygens_on_Hf": 0.12}}, "Si_O_Si_bridges": 44, "oxygens_on_one_Si": 8, "O_O_bonds": 0}, "structure_from_the_learned_potentials": {"cell_angstrom": [10.5, 10.5, 30.0], "elements": "O Si O Si O O O O O O Si O Si O O O O Si O Si O O O Si O O Si O O O O Si Si Si O O Si O Si O O O O O O O Si Si Si O Si O Si Si O Si O O O O Si O Si Si O O O O O O Si O O Hf O O Hf Hf Hf Hf O Hf O O Hf O Hf Hf Hf Hf O Hf O O O Hf O O Hf Hf O O O O O O O O O O O Hf Hf O O O O O Hf O Hf Hf O Hf Hf O O O Hf O O O O O O O Hf O O O O O O O Ta O V O O O O O Ta O O O O Ta O O Ta O O O O O V Ta O O Ta O", "tags": "0111001110100100101001000110011000001110001100011101000001111011111110112112122221121222211112211221122221221212112122212112111222211211111212111111111111111111111111111111", "positions_angstrom": [[3.092, 1.121, 7.698], [0.729, 9.383, 10.457], [5.343, 6.289, 9.695], [5.902, 3.091, 11.671], [2.183, 6.984, 5.907], [3.866, 6.94, 7.947], [1.895, 2.058, 9.869], [10.194, 8.331, 9.809], [3.218, 0.56, 11.633], [9.058, 6.115, 8.616], [3.424, 9.409, 11.629], [5.565, 9.463, 7.539], [1.804, 0.98, 8.663], [0.152, 6.116, 10.876], [3.583, 2.873, 5.884], [0.832, 9.074, 6.545], [9.402, 2.429, 10.527], [8.568, 6.41, 7.106], [1.76, 10.022, 9.374], [7.041, 9.083, 8.101], [3.903, 4.361, 8.181], [10.206, 7.658, 13.373], [1.005, 6.893, 8.218], [4.42, 4.039, 6.667], [9.868, 6.897, 6.216], [4.529, 8.666, 10.645], [5.191, 1.964, 14.386], [9.535, 0.22, 5.537], [8.294, 2.97, 8.166], [2.646, 3.359, 12.036], [5.24, 2.094, 12.768], [8.001, 0.454, 6.07], [0.483, 0.132, 6.272], [3.167, 1.306, 6.093], [6.786, 10.088, 5.332], [8.024, 4.979, 6.483], [3.459, 4.652, 11.52], [6.701, 6.902, 11.603], [7.465, 5.433, 11.699], [7.524, 7.674, 7.347], [7.779, 2.079, 5.891], [0.487, 0.898, 7.719], [6.892, 8.655, 9.651], [8.771, 5.659, 12.577], [7.997, 10.326, 7.599], [5.934, 3.531, 6.873], [3.774, 6.914, 6.303], [8.108, 3.117, 9.818], [2.221, 1.894, 11.469], [1.891, 8.81, 11.493], [7.532, 3.424, 6.815], [10.301, 5.588, 16.095], [3.947, 5.738, 9.054], [5.308, 9.598, 5.942], [4.627, 8.132, 5.591], [0.841, 7.464, 6.694], [4.285, 0.281, 5.525], [6.808, 2.362, 10.524], [4.139, 8.833, 13.017], [10.142, 10.427, 11.032], [9.884, 1.378, 11.681], [4.343, 5.45, 5.839], [10.355, 6.773, 9.398], [5.833, 7.663, 10.41], [7.866, 4.669, 10.297], [0.73, 5.499, 13.565], [4.754, 3.903, 10.881], [2.882, 5.521, 10.262], [0.845, 1.714, 12.296], [1.712, 0.873, 5.46], [10.268, 6.246, 12.494], [6.659, 4.266, 12.511], [3.742, 3.06, 22.662], [6.569, 8.241, 19.176], [5.331, 3.128, 18.804], [8.943, 8.306, 24.616], [1.28, 8.26, 19.488], [10.24, 3.055, 24.244], [2.328, 8.308, 23.143], [4.992, 3.056, 24.246], [6.463, 10.056, 22.854], [6.502, 1.426, 19.281], [5.995, 0.836, 17.167], [8.992, 6.555, 22.658], [9.169, 10.048, 20.55], [8.943, 1.308, 24.616], [10.24, 6.555, 24.244], [10.241, 10.054, 24.245], [7.577, 1.306, 23.14], [9.117, 6.794, 17.416], [2.585, 8.255, 21.07], [3.88, 3.129, 20.488], [8.416, 4.763, 17.353], [8.992, 10.054, 22.659], [3.694, 8.308, 24.619], [6.686, 4.736, 19.266], [2.442, 9.999, 19.179], [3.693, 4.812, 24.62], [2.327, 4.809, 23.144], [3.922, 6.481, 20.575], [2.692, 2.876, 18.766], [0.884, 4.806, 24.666], [3.693, 1.309, 24.619], [8.943, 4.807, 24.617], [1.215, 6.558, 22.855], [2.716, 4.813, 21.019], [8.994, 3.056, 22.658], [6.136, 8.305, 24.664], [10.43, 1.25, 20.48], [6.465, 3.055, 22.855], [10.366, 4.728, 20.733], [4.991, 10.055, 24.245], [1.373, 1.307, 19.058], [7.777, 8.508, 20.821], [6.136, 1.305, 24.667], [7.908, 6.488, 19.162], [1.214, 3.056, 22.857], [1.214, 10.058, 22.856], [7.578, 4.806, 23.141], [7.83, 1.203, 21.025], [2.327, 1.307, 23.144], [9.384, 6.393, 20.637], [0.0, 6.738, 18.811], [7.577, 8.306, 23.141], [4.006, 10.043, 20.564], [5.2, 4.888, 20.607], [7.83, 4.81, 21.011], [3.742, 10.057, 22.66], [4.991, 6.555, 24.244], [6.464, 6.555, 22.854], [3.743, 6.558, 22.66], [8.78, 1.895, 16.794], [10.403, 8.221, 20.979], [0.885, 8.306, 24.668], [10.456, 3.016, 18.572], [2.576, 1.4, 20.926], [9.341, 3.057, 20.527], [10.254, 9.446, 18.841], [4.165, 2.932, 15.18], [0.885, 1.305, 24.668], [5.443, 6.6, 18.474], [6.136, 4.804, 24.666], [3.829, 4.983, 17.04], [5.063, 1.396, 20.728], [3.804, 6.931, 17.11], [1.441, 3.471, 16.41], [3.827, 7.227, 13.677], [4.416, 8.868, 16.97], [3.373, 1.144, 17.022], [0.47, 0.647, 17.29], [2.116, 7.076, 16.374], [10.121, 8.168, 16.17], [3.174, 3.232, 16.853], [2.266, 7.532, 14.031], [9.657, 3.165, 14.919], [2.879, 7.022, 18.852], [8.799, 10.402, 15.339], [0.605, 6.949, 14.998], [5.073, 8.154, 20.679], [7.807, 3.045, 19.229], [9.855, 3.597, 16.844], [4.803, 0.427, 14.839], [5.587, 10.021, 19.218], [7.942, 8.499, 17.557], [4.559, 6.926, 15.168], [8.82, 1.371, 12.903], [4.647, 0.09, 16.572], [8.511, 1.695, 14.773], [3.83, 5.753, 12.672], [6.733, 2.251, 14.827], [9.309, 10.287, 17.218], [8.205, 0.245, 18.755]]}, "structure_after_r2SCAN": {"cell_angstrom": [10.5, 10.5, 30.0], "elements": "O Si O Si O O O O O O Si O Si O O O O Si O Si O O O Si O O Si O O O O Si Si Si O O Si O Si O O O O O O O Si Si Si O Si O Si Si O Si O O O O Si O Si Si O O O O O O Si O O Hf O O Hf Hf Hf Hf O Hf O O Hf O Hf Hf Hf Hf O Hf O O O Hf O O Hf Hf O O O O O O O O O O O Hf Hf O O O O O Hf O Hf Hf O Hf Hf O O O Hf O O O O O O O Hf O O O O O O O Ta O V O O O O O Ta O O O O Ta O O Ta O O O O O V Ta O O Ta O", "tags": "0111001110100100101001000110011000001110001100011101000001111011111110112112122221121222211112211221122221221212112122212112111222211211111212111111111111111111111111111111", "positions_angstrom": [[3.092, 1.121, 7.698], [0.748, 9.36, 10.41], [5.351, 6.266, 9.685], [5.917, 3.012, 11.59], [2.183, 6.984, 5.907], [3.866, 6.94, 7.947], [1.901, 2.029, 9.885], [10.194, 8.289, 9.832], [3.211, 0.5, 11.647], [9.058, 6.115, 8.616], [3.416, 9.352, 11.623], [5.565, 9.463, 7.539], [1.804, 0.98, 8.663], [0.154, 6.02, 10.826], [3.583, 2.873, 5.884], [0.832, 9.074, 6.545], [9.459, 2.485, 10.511], [8.568, 6.41, 7.106], [1.784, 9.993, 9.326], [7.041, 9.083, 8.101], [3.903, 4.361, 8.181], [10.293, 7.545, 13.29], [1.005, 6.893, 8.218], [4.42, 4.039, 6.667], [9.868, 6.897, 6.216], [4.519, 8.634, 10.617], [5.232, 1.825, 14.277], [9.535, 0.22, 5.537], [8.294, 2.97, 8.166], [2.687, 3.29, 12.046], [5.277, 1.985, 12.666], [8.001, 0.454, 6.07], [0.483, 0.132, 6.272], [3.167, 1.306, 6.093], [6.786, 10.088, 5.332], [8.024, 4.979, 6.483], [3.51, 4.537, 11.452], [6.68, 6.886, 11.598], [7.427, 5.405, 11.664], [7.524, 7.674, 7.347], [7.779, 2.079, 5.891], [0.487, 0.898, 7.719], [6.894, 8.648, 9.649], [8.738, 5.62, 12.534], [7.997, 10.326, 7.599], [5.934, 3.531, 6.873], [3.774, 6.914, 6.303], [8.138, 3.118, 9.805], [2.228, 1.836, 11.484], [1.883, 8.774, 11.458], [7.532, 3.424, 6.815], [10.379, 5.38, 16.007], [3.947, 5.738, 9.054], [5.308, 9.598, 5.942], [4.627, 8.132, 5.591], [0.841, 7.464, 6.694], [4.285, 0.281, 5.525], [6.875, 2.303, 10.484], [4.117, 8.737, 12.991], [10.177, 10.456, 10.903], [9.902, 1.37, 11.618], [4.343, 5.45, 5.839], [10.361, 6.743, 9.392], [5.833, 7.65, 10.398], [7.834, 4.662, 10.255], [0.68, 5.312, 13.485], [4.75, 3.751, 10.754], [2.893, 5.468, 10.258], [0.843, 1.671, 12.296], [1.712, 0.873, 5.46], [10.262, 6.136, 12.434], [6.607, 4.223, 12.437], [3.705, 2.833, 22.492], [6.553, 8.037, 19.002], [5.275, 2.906, 18.548], [8.906, 8.08, 24.447], [1.255, 8.044, 19.324], [10.203, 2.829, 24.075], [2.291, 8.081, 22.974], [4.955, 2.829, 24.076], [6.426, 9.829, 22.684], [6.477, 1.209, 19.101], [6.064, 0.608, 17.005], [8.955, 6.328, 22.489], [9.147, 9.832, 20.394], [8.906, 1.082, 24.446], [10.202, 6.328, 24.074], [10.204, 9.828, 24.076], [7.54, 1.079, 22.971], [9.1, 6.573, 17.252], [2.564, 8.035, 20.902], [3.854, 2.911, 20.319], [8.439, 4.54, 17.186], [8.955, 9.828, 22.489], [3.657, 8.082, 24.45], [6.677, 4.517, 19.054], [2.424, 9.775, 19.015], [3.656, 4.586, 24.451], [2.29, 4.582, 22.975], [3.871, 6.254, 20.429], [2.659, 2.636, 18.638], [0.847, 4.579, 24.497], [3.656, 1.082, 24.449], [8.906, 4.581, 24.447], [1.178, 6.331, 22.686], [2.685, 4.584, 20.852], [8.956, 2.829, 22.488], [6.099, 8.078, 24.495], [10.395, 1.029, 20.339], [6.428, 2.829, 22.686], [10.318, 4.516, 20.588], [4.954, 9.828, 24.076], [1.335, 1.077, 18.92], [7.761, 8.275, 20.644], [6.098, 1.079, 24.497], [7.875, 6.267, 18.984], [1.177, 2.829, 22.687], [1.177, 9.831, 22.687], [7.541, 4.579, 22.971], [7.794, 0.983, 20.854], [2.29, 1.08, 22.975], [9.347, 6.186, 20.472], [-0.036, 6.532, 18.663], [7.54, 8.08, 22.972], [3.976, 9.825, 20.395], [5.162, 4.674, 20.363], [7.786, 4.589, 20.827], [3.705, 9.83, 22.491], [4.954, 6.328, 24.075], [6.426, 6.329, 22.684], [3.706, 6.332, 22.491], [8.817, 1.682, 16.671], [10.392, 8.003, 20.83], [0.848, 8.079, 24.499], [10.443, 2.795, 18.446], [2.549, 1.156, 20.766], [9.3, 2.844, 20.366], [10.241, 9.236, 18.697], [4.202, 2.77, 15.082], [0.848, 1.078, 24.499], [5.466, 6.406, 18.204], [6.098, 4.578, 24.497], [3.746, 4.819, 16.903], [5.036, 1.201, 20.544], [3.843, 6.757, 16.975], [1.483, 3.204, 16.298], [3.918, 7.068, 13.56], [4.441, 8.688, 16.836], [3.439, 0.928, 16.896], [0.48, 0.406, 17.134], [2.138, 7.015, 16.228], [10.11, 7.966, 16.043], [3.224, 3.024, 16.761], [2.331, 7.199, 13.848], [9.702, 2.954, 14.796], [2.875, 6.821, 18.691], [8.766, 10.195, 15.193], [0.663, 6.764, 14.913], [5.057, 7.899, 20.479], [7.766, 2.825, 19.052], [9.914, 3.395, 16.696], [4.857, 0.276, 14.687], [5.561, 9.809, 19.068], [7.946, 8.295, 17.402], [4.615, 6.744, 15.061], [8.795, 1.26, 12.785], [4.699, -0.108, 16.409], [8.514, 1.503, 14.67], [4.024, 5.603, 12.569], [6.76, 2.131, 14.732], [9.304, 10.065, 17.066], [8.188, 0.02, 18.6]]}, "run_times": ["melt and quench of 2 cells with the learned potential PET-MAD, 64 runs (172 atoms): 2,149 to 5,078 s each on 4 vCPUs (AMD EPYC, Intel Xeon).", "r²SCAN relaxation, 128 runs (172 atoms): 144 to 738 s each on 16 vCPUs (AMD EPYC, Intel Xeon).", "HSE06 single point, 4 runs (172 atoms): 580 to 1,245 s each on 16 vCPUs (AMD EPYC, Intel Xeon)."]}